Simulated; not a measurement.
{"formula": "Sr3FeSb2O9", "space_group": "C2/m", "property": "relaxed structure and formation energy", "method": {"name": "r²SCAN+U (U = 2.5 eV on Fe)", "program": "dft", "known_error": "On oxides and halides with a U in our tests, it missed measured formation enthalpies by 0.03 eV per atom and volumes by 1% on average. Its competing phases and elements may have used any of our builds. Put on one zero, their energies agreed within 0.13 meV per atom in nine of ten, but about one magnetic run in fifty ended in another state."}, "notes": ["A learned potential took the relaxation's first steps, and DFT finished it. No distortion of lower symmetry was looked for, except any that an order of spins or orbitals brings, so the crystal may be unstable against one.", "The values with spin–orbit coupling rest on a further run, with no atom moved and the spins started along c. All the others leave it out.", "The hull is built from a list of measured and predicted phases of these elements, in the same method. Most of those were relaxed by a learned potential and then loosely by DFT, which in a few left the potential's cell as it was.", "The energies of the metals with a U, and of O₂, F₂ and Cl₂, each have a shift that is fitted to measured formation enthalpies.", "The states at the Fermi level are averaged over about 0.1 eV.", "A label such as Sr1 counts that element's sites, in the structure's order.", "The formation energy is relative to fcc Sr (ferromagnetic in r²SCAN, unlike the real metal; the moments lower that metal by about 8 meV per Sr atom), Fe's fitted energy, rhombohedral Sb and O₂'s fitted energy.", "Our list of phases has no other structure of this formula, so none was compared.", "r²SCAN+U can choose the wrong magnetic order, or give one to a crystal that really has none.", "With a U, an order of the d orbitals can distort a crystal far more than it really does."], "caution": "Some of these results are doubtful; see the notes after them.", "structure": {"cell": {"a": 9.776, "b": 5.694, "c": 7.01, "beta": 91.44}, "sites": [["Sr", "2a", 0, 0, 0], ["Sr", "4i", 0.3337, 0, 0.3485], ["Fe", "2c", 0, 0, 0.5], ["Sb", "4i", 0.3291, 0, 0.8293], ["O", "2b", 0, 0.5, 0], ["O", "4e", 0.25, 0.25, 0], ["O", "4i", 0.1563, 0, 0.6892], ["O", "8j", 0.0967, 0.2563, 0.3281]], "relaxed_in": "r²SCAN+U (U = 2.5 eV on Fe)", "before_relaxation": {"source": "a calculated one from the Alexandria database", "space_group": "P-3m1", "cell": {"a": 5.76, "c": 7.074}, "sites": [["Sr", "1a", 0, 0, 0], ["Sr", "2d", "1/3", "2/3", 0.3419], ["Fe", "1b", 0, 0, 0.5], ["Sb", "2d", "1/3", "2/3", 0.8253], ["O", "3e", 0.5, 0, 0], ["O", "6i", 0.1664, 0.8336, 0.6667]]}}, "values": {"formation_energy_eV_per_atom": -2.39, "energy_above_hull_meV_per_atom": 57, "band_gap_eV": 0.0, "states_at_fermi_level_per_eV_per_atom": 0.06, "unenhanced_sommerfeld_coefficient_mJ_per_K2_per_mol_of_atoms": 0.13, "density_g_per_cm3": 6.01, "volume_Å3_per_atom": 13.0, "magnetic_order": "antiferromagnetic", "kind_of_order_is_decided_in_this_method": true, "net_moment_μB_per_formula_unit": 0.0, "formation_energy_with_spin_orbit_eV_per_atom": -2.384, "band_gap_with_spin_orbit_eV": 0.0, "states_at_fermi_level_with_spin_orbit_per_eV_per_atom": 0.06, "dimensions_of_bonding": 3, "is_polar": false, "nearest_neighbours_Å": {"Sb–O": 1.93, "Fe–O": 2.0, "Sr–O": 2.69}, "neighbours": {"Sr1": "12 O at 2.69 to 2.86 Å [SrO₁₂ cuboctahedron]", "Sr2": "12 O at 2.73 to 2.99 Å [SrO₁₂ cuboctahedron]", "Fe": "6 O (2 at 2.00 and 4 at 2.13 Å) [FeO₆ octahedron, angles 87 to 93°]", "Sb": "6 O (3 at 1.93 and 3 at 2.03 Å) [SbO₆ octahedron]", "O1 and O2": "2 Sb at 2.03 Å (180° apart) and 4 Sr at 2.83 to 2.97 Å", "O3 and O4": "1 Sb at 1.93 Å, 1 Fe at 2.00 to 2.13 Å (Sb–O–Fe 169 to 176°) and 4 Sr at 2.69 to 2.99 Å"}, "shortest_distances_of_other_pairs_Å": {"Sr–Sb": 3.37, "Sr–Fe": 3.43, "Sr–Sr": 3.84, "Fe–Sb": 3.91}, "lowest_mixture_of_other_formulas": [{"formula": "Sr2FeSbO6", "space_group": "C2/m", "share_of_atoms": 0.667, "formation_energy_eV_per_atom": -2.463, "structure_is_from": "the Materials Project"}, {"formula": "Sr2Sb2O7", "space_group": "Imma", "share_of_atoms": 0.183, "formation_energy_eV_per_atom": -2.429, "structure_is_from": "the Materials Project"}, {"formula": "Sr2Sb2O5", "space_group": "Pnma", "share_of_atoms": 0.15, "formation_energy_eV_per_atom": -2.393, "structure_is_by_analogy": true}], "energy_above_that_mixture_meV_per_atom": 57}, "notes_on_the_results": {"notes": ["The crystal's relaxation began in space group P-3m1 with 15 atoms in the primitive cell, and didn't keep that symmetry.", "Through its 12 O, Sr1 shares faces with 6 Sr, 2 Fe and 6 Sb, and corners with 12 Sr. Through its 12 O, Sr2 shares faces with 6 Sr, 3 Fe and 5 Sb, and corners with 12 Sr. Through its 6 O, Fe shares faces with 8 Sr, and corners with 6 Sb. Through its 6 O, Sb shares faces with 8 Sr, and corners with 3 Fe and 3 Sb (Sb–O–Sb 180°).", "Occupations of the d shells' natural orbitals, out of 1 for each spin, with U = 2.5 eV on Fe: Fe, majority 1.00 × 3, 0.98 × 2 and minority 0.97, 0.13, 0.08, 0.05 × 2.", "The electrons with a U may settle in several states, and this is the lowest that a search found in this cell. The orbitals with a U have less symmetry than the starting structure, and the atoms were free to follow.", "Its Fermi level lies about 0.4 eV above a gap of about 1.0 eV, with 2 electrons between them for every 30 atoms.", "The crystal comes out as a metal with its U, which suits insulators: a U favours moments, and an order of charges or orbitals that would open a gap can be missed."]}, "run_times": {"relaxation_and_ground_state": ["The learned potential PET-OMat, first guess at the structure, which DFT may not use (15 atoms): 10 s on 4 vCPUs (AMD EPYC).", "r²SCAN+U single point (15 atoms, 4×4×4 k-mesh, spin-polarised): 33 s on 4 vCPUs (AMD EPYC).", "r²SCAN+U search for the lowest filling of the orbitals, 3 runs (spin-polarised, light settings): from 16 s (30 atoms, 9 k-points) to 2.6 min (15 atoms, 18 k-points) on 4 vCPUs (AMD EPYC), summing to 4.2 min.", "r²SCAN+U single point, 11 runs: from 17 s (15 atoms, 144 k-points, light settings) to 35 s (15 atoms, 4×4×4 k-mesh, spin-polarised) on 4 vCPUs, summing to 4.8 min.", "r²SCAN+U single point, 8 runs (spin-polarised): from 10 s (15 atoms, 144 k-points, light settings) to 94 s (30 atoms, 288 k-points) on 16 vCPUs (AMD EPYC), summing to 3.4 min.", "r²SCAN+U relaxation, 6 runs (spin-polarised): from 33 s (15 atoms, 243 k-points, 6 steps) to 60 s (15 atoms, 480 k-points, 5 steps) on 16 vCPUs (AMD EPYC), summing to 4.5 min.", "r²SCAN+U single point with band energies (30 atoms, 288 k-points, bands at 164 k-points, spin-polarised): 1.8 min on 16 vCPUs (AMD EPYC).", "r²SCAN+U single point with density of states (30 atoms, 45 k-points, 360-point k-mesh for the density of states, spin-polarised): 48 s on 16 vCPUs (AMD EPYC).", "r²SCAN+U+SOC single point with density of states (30 atoms, 45 k-points, 360-point k-mesh for the density of states): 2.8 min on 16 vCPUs (AMD EPYC).", "Together these used 4.2 vCPU-hours."]}}